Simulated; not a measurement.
{"formula": "Ti4Cr2In5", "space_group": "P2/m", "property": "orbital make-up of the electronic states", "method": {"name": "r²SCAN, with Löwdin's projections of the states", "program": "our DFT code", "known_error": "In our tests on 61 crystals, our DFT code and VASP agreed within 0.05 eV on a centre and 1 point on a share nine times in ten, but another choice of orbitals often changes a share by 10 to 60% of itself, and typically moves a centre by 0.1 eV, or by 0.3 for an early metal's d and 0.7 for a metal's p."}, "notes": ["Our DFT code projects the states on free atoms' orbitals, made orthogonal by Löwdin's method, and our own script averages over energy, so counts and shares are approximate.", "A shell's centre is the mean energy of the middle 80% of its filled states, over all its element's atoms, and its marks are the means around their 10% and 90% points. Its count includes its share of the bonds, so a formally empty shell has one too.", "Energies are from the Fermi level, and states are counted down to −17 eV. A shell may have gaps between its marks, so its centre is a mean and needn't be a level. Weight in a distant band can pull a mark far out, and the centre too.", "Densities of states are of both spins, and are converged to about 5%, except beside narrow peaks and in dips. Those at the Fermi level are averaged over about 0.1 eV, so beside a steep edge they take in its tail.", "The rest of the states lies in shells that aren't named, such as most elements' outer s, or in no orbital, as between the atoms. Most metals' empty p shells aren't projected on, so their neighbours' counts and shares take in part of that weight.", "These states are calculated without spin–orbit coupling, which would split In 5p.", "The remaining notes are on the crystal's structure and ground state.", "r²SCAN puts the magnetic metals Cr, Fe and Co too low in energy beside many of their compounds, so one that has been made can seem unstable, most of all where that element is among its competing phases.", "r²SCAN can give a metal moments that are too large, or that the real one lacks, and can choose the wrong order."], "structure": {"cell": {"a": 7.527, "b": 3.051, "c": 9.125, "beta": 94.19}, "sites": [["Ti", "2m", 0.2921, 0, 0.5706], ["Ti", "2m", 0.3004, 0, 0.1476], ["Cr", "2n", 0.4196, 0.5, 0.3646], ["In", "1b", 0, 0.5, 0], ["In", "2n", 0.0418, 0.5, 0.3367], ["In", "2n", 0.3551, 0.5, 0.8638]], "relaxed_in": "r²SCAN", "starting_structure": "a calculated one from the Alexandria database"}, "values": {"filled_shells": {"Ti 3d": {"electrons_per_atom": 2.9, "centre_eV": -1.48, "lower_mark_eV": -3.7, "upper_mark_eV": -0.3}, "Cr 3d": {"electrons_per_atom": 5.0, "centre_eV": -1.96, "lower_mark_eV": -3.3, "upper_mark_eV": -0.8}, "In 5s": {"electrons_per_atom": 1.1, "centre_eV": -5.9, "lower_mark_eV": -8.7, "upper_mark_eV": -2.2}, "In 5p": {"electrons_per_atom": 2.3, "centre_eV": -3.06, "lower_mark_eV": -7.1, "upper_mark_eV": -0.7}}, "states_at_the_fermi_level_per_eV_per_atom": 0.45, "mean_states_per_eV_per_atom_in_ranges_from_the_fermi_level": {"−1.5 to 0 eV": 0.83, "−0.3 to 0 eV": 0.5, "0 to 0.3 eV": 0.54, "0 to 1.5 eV": 0.93}, "shares_at_the_fermi_level_percent": {"Ti 3d": 57, "In 5p": 20, "Cr 3d": 17, "In 5s": 2, "the rest": 4}, "states_at_the_fermi_level_per_eV_per_atom_of_its_element": {"Ti 3d": 0.7, "Cr 3d": 0.42, "In 5s": 0.022, "In 5p": 0.19}}, "ground_state": {"method": "r²SCAN", "program": "our DFT code", "energy_above_hull_meV_per_atom": 111, "magnetic_order": "antiferromagnetic"}, "notes_on_the_results": {"notes": ["Within 1.5 eV of the Fermi level the density of states, per eV and atom and averaged over about 0.1 eV, is highest (1.31) at +1.10 eV. Within 1.5 eV of the Fermi level it is lowest (0.43) at −0.10 eV."]}, "run_times": {"this_property": ["Our DFT code, r²SCAN single point with density of states (22 atoms, 180 k-points, 756-point k-mesh for the density of states, spin-polarised): 7.7 min on 16 vCPUs (AMD EPYC)."]}}